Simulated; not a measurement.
{"formula": "K4NiO4", "space_group": "P4_2/nmc", "property": "band gap", "method": {"name": "HSE06, without phonons or spin–orbit coupling", "program": "dft", "known_error": "In our tests on 44 magnetic insulators of 3d metals, HSE06 missed the measured gap, mostly an edge of absorption, by 0.7 eV on average, and was usually too wide."}, "notes": ["The remaining notes are on the crystal's structure and ground state.", "r²SCAN+U can choose the wrong magnetic order, or give one to a crystal that really has none."], "values": {"band_gap_eV": 1.91, "gap_type": "indirect", "valence_top_at": "Z", "conduction_bottom_at": "A", "least_direct_gap_eV": 2.0, "least_direct_gap_at": "A", "sizes_of_the_largest_moments_within_atomic_spheres_μB": {"Ni": 2.06, "O": 0.4}}, "structure": {"origin_choice": 2, "cell": {"a": 7.375, "c": 5.831}, "sites": [["K", "8g", 0.25, 0.0308, 0.6156], ["Ni", "2a", 0.75, 0.25, 0.75], ["O", "8g", 0.25, 0.5462, 0.0741]], "relaxed_in": "r²SCAN+U (U = 2.4 eV on Ni)", "starting_structure": "a calculated one from the Alexandria database"}, "ground_state": {"method": "r²SCAN+U", "program": "dft", "energy_above_hull_meV_per_atom": 67, "band_gap_eV": 0.66, "magnetic_order": "antiferromagnetic"}, "run_times": {"this_property": ["HSE06 single point with band energies (18 atoms, 36 k-points, bands at 4 k-points, spin-polarised): 62 s on 16 vCPUs (Intel Xeon)."]}}